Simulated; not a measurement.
{"fragment": "MoO2(HBr)(NH)", "formula": "MoH2NO2Br", "face": "β-Mo₂N(001)", "about": "Part of a network of reactions for the thermal atomic layer deposition of Mo2N on itself. The slab was cut from the crystal at rev-vdW-DF2's lattice (a = 4.244, c = 7.987 Å), and is 10.3 Å thick, with its lowest 67% of atoms held and Mo and N outermost. In rev-vdW-DF2 it had the lowest surface energy of 12 endings with the film's own formula, of 8 low-index faces that aren't polar, each in its smallest cell. In rev-vdW-DF2's tests of this slab with Cl, CO and an adatom, a finer k-mesh than the energies' moved an energy of adsorption by up to 0.03 eV (1.3%), a wider cell (where the site was the same) by 0.01 eV (0.4%), and more held layers by 0.01 eV (0.6%), where the percentages are of those energies' mean size. In rev-vdW-DF2 3.5% of the bulk crystal's phonon modes are imaginary, down to 125i cm⁻¹, so it may distort, though this slab didn't. By that functional's static energies this ending would take up more N wherever the film is stable, so a lone fragment here binds to a face that would probably be partly covered. Vibrations are taken on a rigid slab, so by the reduced mass the stretch of a bond to one of its N, other than H's, can be a quarter or more too low. The film is taken to be this form of the crystal, though it may grow in another, or be amorphous.", "method": "Plane-wave PAW DFT. rev-vdW-DF2 made the structures and vibrations, from starts that learned potentials proposed, and r²SCAN+rVV10, optB88-vdW and RPBE are single points on those structures. optB88-vdW is close kin to rev-vdW-DF2, so their agreement shows little, and RPBE has no dispersion, so it binds large fragments too weakly. A star marks what is adsorbed. Each fragment is alone in its cell on a clean face, where a film that grows is crowded and rough. Energies are electronic, with no zero-point energy unless they say so. The slab is Mo72N36, with its lowest 72 atoms held, in a cell of 1.08 nm² by 27.5 Å, with a dipole correction. Its k-mesh is 2×2 shifted for structures and 3×3 shifted for energies, which are extrapolated from a Gaussian smearing of 0.2 eV. Each energy had a search for lower electronic states. rev-vdW-DF2's also tested for a magnet, and the other methods have spin only where it found one. Free molecules and solids were relaxed in rev-vdW-DF2 too, in cells and meshes of their own, and each method has one cutoff for them and the slab. Atoms count as bonded within 1.22 times the sum of their covalent radii plus 0.1 Å, and hollows of different stacking aren't told apart. Wavenumbers are with the slab held still, so by the reduced mass the stretch of a bond to one of its atoms is too low, by up to about half where that atom is much the lighter.", "search": "The learned potential PET-MAD relaxed 112 starts, which were made by docking it at random sites. It then tried 96 changes to the lowest. Another learned potential relaxed 144 more starts. DFT relaxed 4 of the proposed structures.", "known_errors": ["Against 9 binding energies of H, O and small molecules on Ru, Rh and Ir, derived from measurements, the mean absolute error was 0.33 eV (29% of the mean size) in rev-vdW-DF2, 0.49 (43%) in r²SCAN+rVV10, 0.33 (29%) in optB88-vdW and 0.29 (25%) in RPBE. In rev-vdW-DF2, all of them were too strong. RPBE's error is mostly that of NH₃ and two alkanes, which it binds too weakly or not at all. In rev-vdW-DF2, 7 differences between them of over 0.2 eV (0.61 on average) were 25% off, and 100% had the right sign. So rev-vdW-DF2 missed our pass mark (0.2 eV and 25%, with differences under 50% off and 85% right in sign). Trends between faces are barely tested. No measured case had a halogen, a precursor or a large ligand, or was on Mo or a compound.", "In all 26 whole reactions that were checked against tabulated enthalpies (of metal halides, carbonyls and RuO₄), all four methods put the way from the gaseous precursor to the film too far uphill, by a mean 1.6 to 1.9 eV a molecule (47% to 57% of the mean size). Their spread doesn't show this error, and how it's shared among the steps is unknown.", "A random 75 early fragments were searched again, about three times as hard and from another seed. In rev-vdW-DF2 that found a state over 0.1 eV lower (3% of a mean formation energy) in 6 of them, by at most 0.8 eV. The larger ones among them had had about 50 to 65 starts on PET-MAD, where later ones have 112."], "first_starts_that_became_something_else_on_PET-MAD": {"MoO2(NH)* + Br* + H*": 39, "MoO2(NH)Br* + H*": 32, "MoO(NH)(OH)* + Br*": 11, "MoO(NH)(OH)Br*": 11, "others": 14}, "formation_energy_eV": {"reaction": "Mo(solid) + HBr(g) + NH3(g) + 2 H2O(g) → MoO2(HBr)(NH)* + 3 H2(g)", "rev-vdW-DF2": -2.8, "r²SCAN+rVV10": -2.98, "optB88-vdW": -3.13, "RPBE": -1.42, "range": "1.71 eV, 66% of their mean size (0.33 eV without RPBE)", "signs": "agree"}, "in_rev-vdW-DF2": {"bonded": "Mo to 4 Mo; N to 1 Mo; O to 1 Mo (×2)", "bonds_to_the_slab_Å": {"Mo1–Mo(s)": [2.65, 2.73, 2.78, 3.19], "N4–Mo(s)": [2.03], "O6–Mo(s)": [2.01], "O7–Mo(s)": [2.02]}, "own_bonds_Å": {"Mo1–Br2": 3.03, "Br2–H3": 1.49, "Mo1–N4": 1.93, "N4–H5": 1.02, "Mo1–O6": 1.88, "Mo1–O7": 1.86}, "bader_charge_e": -1.29, "bader_charges_e": {"Mo1": 1.53, "Br2": -0.24, "H3": 0.26, "N4": -1.22, "H5": 0.37, "O6": -1.0, "O7": -1.0}, "work_function_eV": {"clean": 4.15, "with_it": 4.42}, "d_band_centre_of_the_bonded_atoms_when_clean_eV": -0.3, "largest_move_of_a_slab_atom_Å": 0.2, "wavenumbers_cm-1": "21 26 46 107 115 187 211 222 277 359 403 419 433 436 497 657 674 702 783 1962 3407", "structure_Å": "Mo1 0.00 0.00 1.71; Br2 0.69 0.68 4.58; H3 1.33 1.39 3.44; N4 -1.72 0.85 1.90; H5 -2.43 0.95 2.62; O6 1.30 1.36 1.72; O7 0.88 -1.63 1.88; Mo(s) -1.79 -1.69 -0.32; Mo(s) 1.20 1.28 -0.28; Mo(s) -1.75 1.17 -0.10; Mo(s) 1.08 -1.71 -0.14"}, "doubts": ["Some of these results are doubtful; see the notes after them."], "notes_on_the_results": {"doubts": ["In DFT 2 of its 4 starts didn't stay whole, and the lowest of those became MoO(NH)(OH)Br*, so this minimum may be a high and short-lived one, whose energy is no guide to how strongly the face binds it."]}, "run_times": ["a search for a fragment's poses with the learned potential PET-MAD (115 atoms): 1,388 s on 16 vCPUs (Intel Xeon).", "relaxations with a learned potential, and not DFT (115 atoms): 33 s on one shared H100.", "rev-vdW-DF2 relaxation of a slab, 5 runs (108 to 115 atoms): 56 to 1,135 s each on 16 vCPUs (AMD EPYC, Intel Xeon).", "rev-vdW-DF2 single point on a slab, with a search for lower electronic states, 3 runs (108 to 115 atoms): 31 to 1,487 s each on 16 vCPUs (AMD EPYC, Intel Xeon).", "r²SCAN+rVV10 single point on a slab, with a search for lower electronic states, 2 runs (108 to 115 atoms): 140 to 227 s each on 16 vCPUs (AMD EPYC).", "optB88-vdW single point on a slab, with a search for lower electronic states, 2 runs (108 to 115 atoms): 82 to 95 s each on 16 vCPUs (AMD EPYC, Intel Xeon).", "RPBE single point on a slab, with a search for lower electronic states, 2 runs (108 to 115 atoms): 63 to 122 s each on 16 vCPUs (AMD EPYC, Intel Xeon).", "rev-vdW-DF2 force constants of an adsorbate by finite differences in the DFT code, 2 runs (115 atoms): 430 to 685 s each on 16 vCPUs (AMD EPYC, Intel Xeon)."]}